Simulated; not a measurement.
{"material": "amorphous SiO₂/largely crystalline HfO₂ with an oxide layer of 50% Ca and 50% Mg", "family": "dipole layers between amorphous silica and largely crystalline hafnia", "design": {"dopant": "Mg", "codopant": "Ca", "share": 50}, "added_cations_1e14_per_cm2": {"Ca": 3.63, "Mg": 3.63}, "method": "Learned potentials made this structure. NEP89 quenched the two films, and PET-MAD relaxed them, and then, with every mass set to 25 u, melted the middle of the stack at 5000 K, held it at 3200 K for 4.5 ps, cooled it to 1400 K in 9 ps and then to 100 K, and relaxed it. r²SCAN at 500 eV (PAW, Γ point, dipole correction) then relaxed it for up to 12 steps, towards 0.12 eV/Å. Atoms tagged 0 stayed where the potentials put them, and those tagged 2 moved as one body. The undoped stacks' and crystalline oxides' values were calculated beforehand in the DFT code, with the same PAW files. A threshold shift is the vacuum step of a blank, which is the same stack with a layer of HfO₂, less this stack's.", "check_against_measurements": "This method missed its check: for six elements, differences between mean shifts were 0.32 V off, where 0.25 was allowed and predicting no change gives 0.44. That supports a large change's direction, and not its size. The other quantities are unchecked. No measured shift was compared for Ca.", "limits": "There is no silicon channel, gate metal or fixed charge, and the layer was put at the interface by hand. The potentials have no explicit long-range electrostatics. PET-MAD's energies favour large dipoles more than r²SCAN's do, so it probably exaggerates differences between layers. The slab's free faces can set its gap. The melt's height is fixed by an assumed volume for each oxide, which the added thickness mostly repeats.", "note": "This is one small glass. Its step scatters from glass to glass by 0.6 to 1.2 V, depending on the layer, so only the mean of many is a prediction. A state's shares are as the DFT code divides it among the atoms, and another division would give other shares.", "zero_of_the_shifts": "The blank only adds HfO₂ to HfO₂, which should shift nothing, yet its vacuum step lies 0.26 ± 0.05 V from that of the stack with no layer, for an unknown cause. So the zero of these shifts is unsure by about that much, and those from the blank were mostly more negative than the measured ones.", "threshold_shift_of_all_cells_V": {"mean": -0.598, "standard_error": 0.076, "cells": 128, "mean_from_the_stack_with_no_layer": -0.333}, "r2SCAN": {"vacuum_step_hafnia_less_silica_eV": 0.093, "slab_gap_eV": 3.652, "highest_filled_state_shares": {"O": 0.95, "Si": 0.0, "Hf": 0.05, "Mg": 0.0, "Ca": 0.0}, "lowest_empty_state_shares": {"O": 0.61, "Si": 0.16, "Hf": 0.13, "Mg": 0.04, "Ca": 0.06}, "threshold_shift_V": -1.613, "largest_force_left_eV_per_angstrom": 0.103, "dopants": {"Ca": {"effective_coordination_number": 4.41, "oxygen_bond_angstrom": 2.345, "share_of_its_oxygens_on_Si": 0.71, "share_of_its_oxygens_on_Hf": 0.47}, "Mg": {"effective_coordination_number": 4.09, "oxygen_bond_angstrom": 2.011, "share_of_its_oxygens_on_Si": 0.79, "share_of_its_oxygens_on_Hf": 0.5}}, "Si_O_Si_bridges": 40, "oxygens_on_one_Si": 16, "O_O_bonds": 0}, "structure_from_the_learned_potentials": {"cell_angstrom": [10.5, 10.5, 28.0], "elements": "O Si O Si O O O Si O O Si Si O O Si Si O Si O Si O O O O O O Si O O Si Si O Si O O O O O O O O O Si O Si Si Si Si O O O O O O O O Si Si O O O O Si Si O O Si O O O O Si O O Hf O Hf O O O O O O O Hf Hf O Hf O O O O O O O O O O O Hf O Hf O O O Hf Hf O Hf O Hf O O O O Hf O O O O O Hf Hf Hf O Hf O Hf O O O O O Hf Hf O Hf Hf Hf O Hf O Hf O Mg O Ca O O Ca O Mg O O O Mg Ca O Ca Mg", "tags": "1001101011100111000101100011100111001000000110010111100010001011001111101211211111111112221221112222222121112221222121212221111122212112222111221111111111111111", "positions_angstrom": [[6.764, 1.913, 11.992], [8.084, 5.656, 6.442], [2.458, 1.23, 7.639], [2.978, 3.26, 11.193], [4.309, 6.271, 9.753], [4.621, 7.228, 5.347], [2.464, 3.128, 9.666], [8.967, 0.831, 7.027], [4.096, 8.988, 11.444], [6.684, 8.821, 10.759], [4.753, 5.574, 11.133], [7.81, 8.662, 6.644], [7.625, 8.585, 8.277], [8.312, 6.965, 10.258], [5.532, 8.49, 11.848], [7.942, 8.509, 9.846], [8.011, 5.58, 8.071], [2.859, 3.557, 5.61], [8.404, 7.239, 6.116], [0.568, 9.601, 13.839], [5.014, 1.647, 7.085], [7.276, 9.508, 15.499], [3.389, 4.779, 11.623], [6.356, 9.006, 6.012], [0.539, 3.223, 7.807], [4.599, 8.04, 7.811], [5.835, 2.678, 11.005], [9.212, 4.605, 10.385], [6.172, 9.27, 13.144], [5.016, 5.669, 5.762], [3.93, 6.607, 8.237], [9.236, 9.432, 10.282], [1.223, 7.34, 9.184], [5.511, 6.765, 11.972], [9.648, 1.973, 6.078], [4.716, 5.544, 7.339], [1.062, 0.49, 10.392], [10.43, 6.488, 8.795], [6.643, 5.344, 5.677], [5.637, 10.237, 8.601], [2.336, 6.854, 7.995], [2.965, 3.714, 7.221], [6.07, 1.26, 8.232], [0.254, 5.671, 12.636], [5.922, 9.022, 14.742], [10.417, 3.417, 6.288], [4.815, 8.59, 6.282], [0.872, 1.24, 11.848], [9.85, 0.458, 8.321], [0.357, 8.303, 12.863], [9.886, 1.761, 11.922], [4.257, 2.318, 11.402], [1.406, 0.231, 12.979], [3.967, 4.629, 5.015], [7.546, 1.38, 7.585], [0.984, 8.976, 8.886], [7.943, 3.418, 14.62], [3.644, 0.997, 6.496], [3.87, 9.921, 6.066], [9.304, 4.615, 6.058], [5.894, 4.384, 11.111], [1.226, 3.705, 5.306], [9.04, 5.782, 9.341], [1.236, 6.944, 12.449], [8.76, 9.914, 6.239], [3.258, 1.998, 5.25], [10.489, 10.111, 9.497], [7.791, 6.346, 14.318], [5.987, 2.365, 9.43], [2.684, 9.812, 18.086], [1.681, 2.698, 12.003], [2.073, 2.758, 8.173], [10.327, 7.136, 16.918], [3.127, 9.084, 21.164], [8.398, 3.872, 17.791], [8.393, 7.77, 19.288], [1.375, 7.97, 21.449], [10.33, 4.603, 18.058], [9.673, 10.315, 14.264], [6.402, 3.916, 14.681], [3.0, 7.624, 16.548], [5.28, 5.213, 19.111], [4.758, 2.442, 19.338], [2.439, 6.907, 13.578], [3.215, 1.112, 18.75], [1.257, 3.495, 17.194], [7.215, 5.404, 17.129], [10.125, 0.057, 22.552], [8.374, 4.155, 22.978], [4.873, 4.154, 22.985], [2.528, 4.552, 18.231], [8.377, 1.349, 22.927], [1.377, 9.409, 22.976], [5.019, 7.969, 19.329], [6.024, 7.543, 17.027], [8.282, 5.224, 19.282], [10.124, 9.085, 21.163], [8.374, 9.407, 22.978], [4.874, 6.597, 22.928], [3.126, 5.304, 22.554], [10.122, 1.307, 20.967], [3.127, 0.054, 22.555], [1.372, 6.599, 22.921], [7.83, 1.736, 14.856], [1.371, 1.35, 22.924], [9.943, 0.994, 18.787], [9.938, 6.506, 18.866], [1.037, 7.817, 19.172], [6.625, 0.055, 22.554], [3.127, 3.835, 21.163], [8.373, 2.719, 21.452], [8.027, 0.248, 18.001], [6.621, 3.836, 21.165], [3.127, 1.308, 20.972], [4.875, 9.406, 22.981], [4.378, 4.083, 17.903], [6.62, 6.558, 20.972], [5.104, 0.125, 18.193], [6.622, 9.086, 21.162], [1.307, 1.913, 19.031], [10.124, 6.557, 20.968], [8.374, 7.97, 21.452], [6.623, 5.304, 22.556], [1.222, 8.532, 17.26], [3.267, 2.254, 17.08], [8.733, 0.215, 16.048], [4.463, 4.966, 16.077], [4.505, 8.716, 17.612], [1.378, 4.157, 22.978], [3.126, 6.558, 20.97], [4.878, 1.348, 22.93], [8.661, 3.708, 13.212], [8.376, 6.596, 22.922], [6.255, 5.972, 15.485], [6.67, 6.579, 18.823], [10.126, 3.833, 21.163], [4.875, 7.968, 21.453], [1.376, 2.719, 21.451], [10.126, 5.305, 22.551], [1.449, 9.191, 15.119], [6.554, 1.336, 18.852], [8.414, 2.387, 19.339], [4.874, 2.718, 21.455], [6.623, 1.31, 20.97], [10.162, 3.852, 11.94], [1.381, 4.556, 15.583], [7.78, 5.646, 12.215], [10.352, 10.078, 17.313], [4.683, 9.885, 15.408], [9.962, 5.846, 14.996], [9.864, 2.117, 17.15], [2.828, 5.83, 15.423], [8.883, 4.014, 15.773], [1.596, 7.155, 10.778], [6.504, 2.712, 17.395], [8.308, 1.317, 12.889], [3.716, 9.802, 9.475], [5.168, 7.553, 14.645], [5.34, 1.912, 15.536], [3.252, 8.452, 14.656]]}, "structure_after_r2SCAN": {"cell_angstrom": [10.5, 10.5, 28.0], "elements": "O Si O Si O O O Si O O Si Si O O Si Si O Si O Si O O O O O O Si O O Si Si O Si O O O O O O O O O Si O Si Si Si Si O O O O O O O O Si Si O O O O Si Si O O Si O O O O Si O O Hf O Hf O O O O O O O Hf Hf O Hf O O O O O O O O O O O Hf O Hf O O O Hf Hf O Hf O Hf O O O O Hf O O O O O Hf Hf Hf O Hf O Hf O O O O O Hf Hf O Hf Hf Hf O Hf O Hf O Mg O Ca O O Ca O Mg O O O Mg Ca O Ca Mg", "tags": "1001101011100111000101100011100111001000000110010111100010001011001111101211211111111112221221112222222121112221222121212221111122212112222111221111111111111111", "positions_angstrom": [[6.762, 1.8, 11.827], [8.084, 5.656, 6.442], [2.458, 1.23, 7.639], [2.951, 3.201, 11.206], [4.247, 6.17, 9.729], [4.621, 7.228, 5.347], [2.432, 3.09, 9.677], [8.967, 0.831, 7.027], [3.982, 8.877, 11.173], [6.66, 8.765, 10.762], [4.683, 5.516, 11.124], [7.81, 8.662, 6.644], [7.625, 8.585, 8.277], [8.327, 6.96, 10.236], [5.39, 8.452, 11.729], [7.922, 8.495, 9.847], [8.011, 5.58, 8.071], [2.859, 3.557, 5.61], [8.404, 7.239, 6.116], [0.235, 9.581, 13.741], [5.014, 1.647, 7.085], [6.89, 9.478, 15.379], [3.338, 4.72, 11.643], [6.356, 9.006, 6.012], [0.539, 3.223, 7.807], [4.599, 8.04, 7.811], [5.812, 2.653, 10.951], [9.161, 4.541, 10.292], [5.854, 9.308, 13.036], [5.016, 5.669, 5.762], [3.93, 6.607, 8.237], [9.2, 9.441, 10.275], [1.217, 7.335, 9.181], [5.411, 6.742, 11.918], [9.648, 1.973, 6.078], [4.716, 5.544, 7.339], [0.999, 0.501, 10.402], [10.43, 6.488, 8.795], [6.643, 5.344, 5.677], [5.637, 10.237, 8.601], [2.336, 6.854, 7.995], [2.965, 3.714, 7.221], [6.07, 1.26, 8.232], [-0.103, 5.712, 12.542], [5.535, 9.024, 14.615], [10.417, 3.417, 6.288], [4.815, 8.59, 6.282], [0.783, 1.244, 11.86], [9.85, 0.458, 8.321], [0.081, 8.332, 12.7], [9.81, 1.805, 11.927], [4.242, 2.264, 11.368], [1.2, 0.198, 13.002], [3.967, 4.629, 5.015], [7.546, 1.38, 7.585], [0.984, 8.976, 8.886], [7.557, 3.373, 14.431], [3.644, 0.997, 6.496], [3.87, 9.921, 6.066], [9.304, 4.615, 6.058], [5.842, 4.348, 11.098], [1.226, 3.705, 5.306], [9.043, 5.774, 9.324], [0.941, 6.939, 12.384], [8.76, 9.914, 6.239], [3.258, 1.998, 5.25], [10.466, 10.097, 9.5], [7.418, 6.336, 14.221], [5.928, 2.416, 9.36], [2.221, 9.759, 17.95], [1.695, 2.618, 12.043], [2.073, 2.758, 8.173], [9.88, 7.091, 16.771], [2.618, 9.018, 20.992], [7.92, 3.824, 17.626], [7.902, 7.714, 19.106], [0.866, 7.904, 21.277], [9.859, 4.55, 17.884], [9.315, 10.298, 14.073], [6.014, 3.869, 14.425], [2.57, 7.553, 16.438], [4.791, 5.154, 18.93], [4.268, 2.396, 19.158], [2.09, 6.862, 13.538], [2.728, 1.063, 18.591], [0.796, 3.431, 17.03], [6.723, 5.346, 16.964], [9.617, -0.009, 22.38], [7.865, 4.089, 22.806], [4.364, 4.088, 22.814], [2.084, 4.536, 17.976], [7.868, 1.283, 22.755], [0.869, 9.343, 22.804], [4.538, 7.898, 19.169], [5.556, 7.497, 16.858], [7.798, 5.166, 19.11], [9.616, 9.019, 20.991], [7.865, 9.341, 22.806], [4.366, 6.531, 22.756], [2.618, 5.238, 22.382], [9.613, 1.241, 20.795], [2.618, -0.012, 22.383], [0.863, 6.532, 22.749], [7.494, 1.704, 14.681], [0.862, 1.284, 22.752], [9.465, 0.952, 18.642], [9.452, 6.451, 18.709], [0.555, 7.754, 19.036], [6.117, -0.011, 22.382], [2.619, 3.769, 20.991], [7.865, 2.653, 21.28], [7.558, 0.235, 17.817], [6.112, 3.77, 20.993], [2.618, 1.242, 20.8], [4.367, 9.34, 22.809], [3.937, 4.019, 17.711], [6.111, 6.492, 20.8], [4.63, 0.068, 18.058], [6.114, 9.02, 20.99], [0.82, 1.887, 18.869], [9.616, 6.491, 20.796], [7.865, 7.904, 21.28], [6.115, 5.238, 22.384], [0.78, 8.471, 17.148], [2.771, 2.187, 16.904], [8.338, 0.2, 15.92], [4.052, 4.862, 15.852], [4.055, 8.666, 17.481], [0.869, 4.09, 22.806], [2.618, 6.492, 20.798], [4.37, 1.282, 22.758], [8.379, 3.743, 13.098], [7.868, 6.53, 22.75], [5.828, 5.927, 15.303], [6.184, 6.519, 18.656], [9.617, 3.767, 20.991], [4.366, 7.902, 21.281], [0.868, 2.653, 21.279], [9.617, 5.238, 22.379], [1.036, 9.128, 15.046], [6.063, 1.296, 18.678], [7.919, 2.342, 19.162], [4.365, 2.652, 21.283], [6.115, 1.244, 20.798], [9.931, 3.834, 11.923], [0.925, 4.453, 15.392], [7.675, 5.708, 12.14], [9.908, 10.025, 17.198], [4.278, 9.886, 15.238], [9.55, 5.789, 14.918], [9.395, 2.047, 16.972], [2.382, 5.745, 15.343], [8.418, 3.985, 15.637], [1.49, 7.11, 10.779], [5.993, 2.667, 17.202], [8.211, 1.149, 12.827], [3.635, 9.907, 9.369], [4.788, 7.556, 14.475], [4.85, 1.935, 15.324], [2.874, 8.4, 14.589]]}, "run_times": ["melt and quench of 2 cells with the learned potential PET-MAD, 64 runs (160 atoms): 2,110 to 10,808 s each on 4 vCPUs (AMD EPYC, Intel Xeon).", "r²SCAN relaxation, 128 runs (160 atoms): 82 to 822 s each on 16 vCPUs (AMD EPYC, Intel Xeon).", "HSE06 single point, 4 runs (160 atoms): 378 to 899 s each on 16 vCPUs (AMD EPYC, Intel Xeon)."]}